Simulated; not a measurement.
{"material": "Ga(010) on TaN-ended TaN(0001) (ε-TaN structure)", "family": "metal films on conducting carbides and nitrides", "design": {"metal": "Ga(010)", "substrate": "epsilon-TaN(0001):TaN"}, "interface": "Ga(010) on TaN-ended TaN(0001) (ε-TaN structure)", "metal_structure": "α-gallium", "model": "A clean film on a clean face, at 0 K. It is strained to a common cell with at least six of its atoms to a layer, and never to a smaller one or a multiple of that, even where the two lattices match, so it usually meets the face at many different sites. The work of adhesion is the work to part them, or twice the metal's surface energy if that is less. The contact angle follows from it by the Young–Dupré equation.", "method": "r²SCAN+rVV10 with PAW at 450 eV, in the DFT code. The learned potential PET-MAD searched for the face's reconstruction and the film's placing, and DFT relaxed the lowest that it found, with the ceramic's lower half held and the film's outer layers rigid. There is no dipole correction. Each material's crystal and surface energy, and an insulator's band edges, were calculated once beforehand, and aren't among this design's timed runs.", "check_against_measurements": {"summary": "The work of adhesion was compared with published wetting, mostly read at second hand (Samsonov 1980, Xiao 1996, Nicholas 1998, Frage 2002, and others). Nearly all is of liquid drops, whose works were divided by 0.78, the median ratio of the liquids' measured tensions to the calculated surface energies. Only six pairs on these crystals were scored, too few for a verdict. Changes between Ag, Cu, Co and Ni on TiN were 0.89 J/m² off, against 1.68 for predicting none. The one change of substrate was 2.7 J/m² off, against a single doubtful angle for Co on ZrN, so the least change is supported only for a change of metal. On TiN and TiC, Ag, Cu, Co and Sn came out 0.5 to 1.2 J/m² too high. Pairs that reacted in the laboratory or were disputed were left out, though some are allowed here, such as Co on TiC. The angle was not scored, and the height is unchecked. Those six are all on the rock salt structure. Two that were found later, Cu on Mo₂C and Ag on Ti₂SnC, were missed by 0.1 and 0.2 J/m². The second was calculated to wet fully, so its value is just twice silver's surface energy. The other structures are unchecked, as are films of Sb, Bi and compounds.", "properties": {"work of adhesion": {"bar": "missed, with an error in a change of 1.30 J/m² where at most 0.45 was allowed, on 4 independent changes where 8 were needed", "least_change_taken_as_resolved": "1.5 J/m²"}}}, "warnings": ["This face's ending names its highest atoms, or an ionic crystal's highest cation, which needn't make up its whole outer plane."], "caution": "Some of these results are doubtful; see the notes after them.", "work_of_adhesion_J_per_m2": 1.83, "work_to_part_J_per_m2": 1.83, "work_to_part_before_sides_relax_J_per_m2": 2.57, "work_to_part_by_PET_MAD_J_per_m2": 1.24, "given_back_as_sides_relax_J_per_m2": {"film": 0.24, "ceramic": 0.5}, "contact_angle_degrees": 67, "metal_surface_energy_J_per_m2": 1.32, "ceramic_surface_energy_mean_of_both_faces_J_per_m2": 3.96, "first_layer_above_highest_ceramic_atom_angstrom": 1.9, "first_layer_to_nearest_ceramic_atom": {"Ga–Ta": {"least_angstrom": 2.73, "mean_angstrom": 2.95, "film_atoms": 12, "film_atoms_near_the_least": 9, "near_means_within_angstrom": 0.35}, "Ga–N": {"least_angstrom": 1.97, "mean_angstrom": 2.16, "film_atoms": 12, "film_atoms_near_the_least": 10, "near_means_within_angstrom": 0.35}}, "in_the_top_angstrom_of_a_cell_of_the_bare_face": "1 Ta and 3 N", "area_angstrom2": 116.6, "film_principal_strains": [0.0007, -0.0306], "angle_as_laid_between_film_shortest_in_plane_bond_and_face_shortest_repeat_degrees": 25.6, "k_mesh": [3, 2, 1], "crystals": ["TaN is indexed in P-62m, with a = 5.189 Å, c = 2.904 Å, as DFT relaxed it. It started from the Crystallography Open Database's entry 2106407, which PET-MAD relaxed first.", "Ga is indexed in Cmce, with a = 4.461 Å, b = 7.564 Å, c = 4.491 Å, as DFT relaxed it."], "structure_relaxed_by_PET_MAD": {"cell_angstrom": [[7.784, 4.494, 0.0], [-10.378, 8.988, 0.0], [0.0, 0.0, 29.362]], "elements": ["Ta", "Ta", "Ta", "Ta", "Ta", "N", "N", "N", "N", "N", "N", "N", "N", "N", "N", "N", "N", "N", "N", "N", "Ta", "Ta", "Ta", "Ta", "Ta", "Ta", "Ta", "Ta", "Ta", "Ta", "Ta", "Ta", "Ta", "Ta", "Ta", "N", "N", "N", "N", "N", "N", "N", "N", "N", "N", "N", "N", "N", "N", "N", "Ta", "Ta", "Ta", "Ta", "Ta", "Ta", "Ta", "Ta", "Ta", "Ta", "Ta", "Ta", "Ta", "Ta", "Ta", "N", "N", "N", "N", "N", "N", "N", "N", "N", "N", "N", "N", "N", "N", "N", "Ta", "Ta", "Ta", "Ta", "Ta", "Ta", "Ta", "Ta", "Ta", "Ta", "Ga", "Ga", "Ga", "Ga", "Ga", "Ga", "Ga", "Ga", "Ga", "Ga", "Ga", "Ga", "Ga", "Ga", "Ga", "Ga", "Ga", "Ga", "Ga", "Ga", "Ga", "Ga", "Ga", "Ga", "Ga", "Ga", "Ga", "Ga", "Ga", "Ga", "Ga", "Ga", "Ga", "Ga", "Ga", "Ga", "Ga", "Ga", "Ga", "Ga", "Ga", "Ga", "Ga", "Ga", "Ga", "Ga", "Ga", "Ga", "Ga", "Ga", "Ga", "Ga", "Ga", "Ga", "Ga", "Ga", "Ga", "Ga", "Ga", "Ga", "Ga", "Ga", "Ga", "Ga", "Ga", "Ga", "Ga", "Ga", "Ga", "Ga", "Ga", "Ga"], "positions_angstrom": [[-5.207, 8.934, 12.605], [-2.575, 4.474, 12.654], [0.01, 8.98, 12.671], [-0.022, 0.01, 12.724], [2.574, 4.507, 12.659], [-3.229, 9.004, 12.742], [-0.607, 4.57, 12.68], [1.973, 8.941, 12.633], [-8.489, 8.966, 12.528], [4.551, 4.478, 12.72], [-3.546, 6.182, 12.779], [-1.011, 1.77, 12.732], [1.558, 6.202, 12.64], [-0.956, 10.634, 12.568], [-6.131, 10.645, 12.705], [-6.23, 7.254, 12.774], [4.135, 7.321, 12.676], [-0.941, 7.273, 12.644], [-3.55, 11.828, 12.57], [1.635, 2.78, 12.75], [-5.181, 5.982, 11.363], [5.164, 6.01, 11.356], [-0.002, 5.997, 11.222], [-2.595, 10.481, 11.337], [2.601, 1.491, 11.333], [-2.596, 7.478, 11.352], [0.004, 3.022, 11.346], [2.572, 7.479, 11.267], [-7.784, 7.473, 11.314], [5.193, 2.992, 11.334], [-5.188, 8.978, 9.815], [-2.6, 4.498, 9.812], [0.003, 8.988, 9.753], [-0.005, 0.012, 9.77], [2.601, 4.485, 9.804], [-3.16, 8.986, 9.831], [-0.575, 4.487, 9.799], [2.023, 8.995, 9.809], [-8.36, 8.989, 9.801], [4.626, 4.498, 9.83], [-3.609, 6.25, 9.837], [-1.013, 1.755, 9.838], [1.588, 6.237, 9.782], [-1.013, 10.733, 9.802], [-6.198, 10.739, 9.822], [-6.2, 7.22, 9.825], [4.176, 7.234, 9.813], [-1.022, 7.251, 9.798], [-3.602, 11.738, 9.809], [1.58, 2.738, 9.83], [-5.189, 5.992, 8.369], [5.189, 5.992, 8.369], [0.0, 5.992, 8.369], [-2.594, 10.486, 8.369], [2.594, 1.498, 8.369], [-2.594, 7.49, 8.369], [0.0, 2.996, 8.369], [2.594, 7.49, 8.369], [-7.784, 7.49, 8.369], [5.189, 2.996, 8.369], [-5.189, 8.988, 6.877], [-2.595, 4.494, 6.877], [-0.0, 8.988, 6.877], [-0.0, 0.001, 6.877], [2.594, 4.494, 6.877], [-3.161, 8.988, 6.921], [-0.566, 4.495, 6.921], [2.028, 8.988, 6.921], [-8.35, 8.988, 6.921], [4.623, 4.495, 6.921], [-3.609, 6.251, 6.923], [-1.014, 1.757, 6.923], [1.58, 6.251, 6.923], [-1.014, 10.745, 6.923], [-6.204, 10.745, 6.923], [-6.204, 7.231, 6.92], [4.174, 7.231, 6.92], [-1.015, 7.231, 6.92], [-3.61, 11.725, 6.92], [1.58, 2.737, 6.92], [-5.188, 5.993, 5.5], [5.19, 5.993, 5.5], [0.0, 5.993, 5.5], [-2.594, 10.487, 5.5], [2.595, 1.499, 5.5], [-2.597, 7.49, 5.5], [-0.002, 2.997, 5.5], [2.592, 7.49, 5.5], [-7.786, 7.49, 5.5], [5.187, 2.997, 5.5], [-1.496, 12.705, 15.032], [2.074, 15.102, 14.743], [-3.794, 16.092, 14.58], [-0.006, 18.752, 15.32], [-5.947, 19.934, 14.734], [-9.862, 17.848, 15.325], [-1.171, 15.446, 14.597], [-5.414, 13.264, 14.667], [-2.65, 19.51, 13.995], [-7.573, 16.739, 14.24], [-5.81, 22.806, 14.701], [-9.493, 20.394, 14.628], [-3.692, 11.53, 16.206], [0.447, 13.708, 16.279], [-5.739, 15.374, 16.313], [-2.147, 17.342, 16.211], [-7.742, 18.801, 16.27], [-4.292, 21.185, 16.219], [-3.37, 14.096, 16.272], [0.486, 16.424, 16.327], [-5.194, 17.858, 16.073], [-2.007, 19.933, 16.425], [-7.609, 21.516, 16.206], [-11.683, 19.39, 16.288], [-2.653, 14.447, 18.656], [1.239, 16.694, 18.656], [-4.815, 18.192, 18.656], [-8.707, 15.945, 18.656], [-6.977, 21.936, 18.656], [-10.869, 19.69, 18.656], [-0.288, 13.316, 18.656], [3.604, 15.563, 18.656], [-2.45, 17.061, 18.656], [-6.342, 14.814, 18.656], [-4.612, 20.806, 18.656], [-8.504, 18.559, 18.656], [-4.599, 13.323, 20.08], [-0.707, 15.57, 20.08], [-6.761, 17.068, 20.08], [-2.869, 19.315, 20.08], [-8.923, 20.813, 20.08], [-5.031, 23.06, 20.08], [-2.234, 12.192, 20.08], [1.658, 14.439, 20.08], [-4.396, 15.937, 20.08], [-0.504, 18.184, 20.08], [-6.558, 19.682, 20.08], [-10.45, 17.435, 20.08], [-1.572, 12.574, 22.437], [2.32, 14.821, 22.437], [-3.734, 16.319, 22.437], [0.158, 18.566, 22.437], [-5.896, 20.064, 22.437], [-9.788, 17.817, 22.437], [-1.369, 15.188, 22.437], [-5.26, 12.941, 22.437], [-3.531, 18.933, 22.437], [-7.423, 16.686, 22.437], [-5.693, 22.678, 22.437], [-9.585, 20.431, 22.437], [-3.518, 11.451, 23.862], [0.374, 13.698, 23.862], [-5.68, 15.196, 23.862], [-1.788, 17.443, 23.862], [-7.842, 18.941, 23.862], [-3.95, 21.188, 23.862], [-3.315, 14.065, 23.862], [0.577, 16.312, 23.862], [-5.477, 17.81, 23.862], [-1.585, 20.056, 23.862], [-7.639, 21.554, 23.862], [-11.531, 19.308, 23.862]]}, "structure_relaxed_by_DFT": {"cell_angstrom": [[7.784, 4.494, 0.0], [-10.378, 8.988, 0.0], [0.0, 0.0, 29.362]], "elements": ["Ta", "Ta", "Ta", "Ta", "Ta", "N", "N", "N", "N", "N", "N", "N", "N", "N", "N", "N", "N", "N", "N", "N", "Ta", "Ta", "Ta", "Ta", "Ta", "Ta", "Ta", "Ta", "Ta", "Ta", "Ta", "Ta", "Ta", "Ta", "Ta", "N", "N", "N", "N", "N", "N", "N", "N", "N", "N", "N", "N", "N", "N", "N", "Ta", "Ta", "Ta", "Ta", "Ta", "Ta", "Ta", "Ta", "Ta", "Ta", "Ta", "Ta", "Ta", "Ta", "Ta", "N", "N", "N", "N", "N", "N", "N", "N", "N", "N", "N", "N", "N", "N", "N", "Ta", "Ta", "Ta", "Ta", "Ta", "Ta", "Ta", "Ta", "Ta", "Ta", "Ga", "Ga", "Ga", "Ga", "Ga", "Ga", "Ga", "Ga", "Ga", "Ga", "Ga", "Ga", "Ga", "Ga", "Ga", "Ga", "Ga", "Ga", "Ga", "Ga", "Ga", "Ga", "Ga", "Ga", "Ga", "Ga", "Ga", "Ga", "Ga", "Ga", "Ga", "Ga", "Ga", "Ga", "Ga", "Ga", "Ga", "Ga", "Ga", "Ga", "Ga", "Ga", "Ga", "Ga", "Ga", "Ga", "Ga", "Ga", "Ga", "Ga", "Ga", "Ga", "Ga", "Ga", "Ga", "Ga", "Ga", "Ga", "Ga", "Ga", "Ga", "Ga", "Ga", "Ga", "Ga", "Ga", "Ga", "Ga", "Ga", "Ga", "Ga", "Ga"], "positions_angstrom": [[-5.177, 8.944, 12.534], [-2.594, 4.493, 12.552], [0.014, 9.0, 12.535], [-0.082, 0.005, 12.537], [2.592, 4.516, 12.578], [-3.19, 9.003, 12.66], [-0.616, 4.532, 12.652], [2.011, 8.949, 12.648], [-8.49, 8.933, 12.651], [4.591, 4.497, 12.666], [-3.555, 6.229, 12.695], [-1.024, 1.795, 12.67], [1.553, 6.193, 12.632], [-0.976, 10.662, 12.554], [-6.139, 10.654, 12.687], [-6.199, 7.246, 12.694], [4.15, 7.309, 12.634], [-0.951, 7.268, 12.617], [-3.583, 11.791, 12.567], [1.629, 2.773, 12.712], [-5.177, 5.973, 11.355], [5.167, 6.017, 11.34], [-0.001, 5.994, 11.221], [-2.591, 10.5, 11.32], [2.595, 1.473, 11.363], [-2.575, 7.488, 11.328], [0.017, 3.015, 11.325], [2.565, 7.476, 11.28], [-7.798, 7.469, 11.322], [5.194, 2.987, 11.316], [-5.191, 8.978, 9.79], [-2.603, 4.498, 9.776], [0.01, 8.991, 9.748], [-0.009, 0.016, 9.773], [2.6, 4.482, 9.782], [-3.153, 8.99, 9.819], [-0.565, 4.486, 9.796], [2.04, 8.988, 9.806], [-8.351, 8.986, 9.826], [4.63, 4.496, 9.824], [-3.611, 6.262, 9.83], [-1.025, 1.779, 9.825], [1.579, 6.244, 9.782], [-1.015, 10.743, 9.796], [-6.21, 10.743, 9.827], [-6.206, 7.214, 9.824], [4.167, 7.227, 9.808], [-1.018, 7.238, 9.793], [-3.611, 11.728, 9.802], [1.585, 2.723, 9.837], [-5.189, 5.992, 8.369], [5.189, 5.992, 8.369], [0.0, 5.992, 8.369], [-2.594, 10.486, 8.369], [2.594, 1.498, 8.369], [-2.594, 7.49, 8.369], [0.0, 2.996, 8.369], [2.594, 7.49, 8.369], [-7.784, 7.49, 8.369], [5.189, 2.996, 8.369], [-5.189, 8.988, 6.877], [-2.595, 4.494, 6.877], [-0.0, 8.988, 6.877], [-0.0, 0.001, 6.877], [2.594, 4.494, 6.877], [-3.161, 8.988, 6.921], [-0.566, 4.495, 6.921], [2.028, 8.988, 6.921], [-8.35, 8.988, 6.921], [4.623, 4.495, 6.921], [-3.609, 6.251, 6.923], [-1.014, 1.757, 6.923], [1.58, 6.251, 6.923], [-1.014, 10.745, 6.923], [-6.204, 10.745, 6.923], [-6.204, 7.231, 6.92], [4.174, 7.231, 6.92], [-1.015, 7.231, 6.92], [-3.61, 11.725, 6.92], [1.58, 2.737, 6.92], [-5.188, 5.993, 5.5], [5.19, 5.993, 5.5], [0.0, 5.993, 5.5], [-2.594, 10.487, 5.5], [2.595, 1.499, 5.5], [-2.597, 7.49, 5.5], [-0.002, 2.997, 5.5], [2.592, 7.49, 5.5], [-7.786, 7.49, 5.5], [5.187, 2.997, 5.5], [-0.986, 12.975, 14.658], [2.191, 15.274, 14.642], [-3.671, 16.231, 14.414], [0.194, 18.975, 15.249], [-5.777, 20.046, 14.6], [-9.788, 18.098, 15.197], [-1.145, 15.681, 14.611], [-5.331, 13.365, 14.579], [-2.704, 19.499, 13.972], [-7.454, 16.887, 14.21], [-5.694, 22.943, 14.571], [-9.204, 20.474, 14.601], [-3.55, 11.684, 16.023], [0.695, 13.918, 16.211], [-5.425, 15.429, 16.21], [-2.093, 17.708, 16.047], [-7.538, 18.859, 16.162], [-4.16, 21.37, 16.069], [-3.028, 14.166, 15.995], [0.543, 16.618, 16.204], [-5.043, 17.942, 15.878], [-1.698, 20.342, 16.22], [-7.425, 21.624, 16.063], [-11.565, 19.688, 16.074], [-2.539, 14.6, 18.509], [1.353, 16.847, 18.509], [-4.701, 18.345, 18.509], [-8.593, 16.098, 18.509], [-6.863, 22.09, 18.509], [-10.755, 19.843, 18.509], [-0.174, 13.469, 18.509], [3.718, 15.716, 18.509], [-2.336, 17.214, 18.509], [-6.227, 14.967, 18.509], [-4.498, 20.959, 18.509], [-8.39, 18.712, 18.509], [-4.485, 13.477, 19.934], [-0.593, 15.724, 19.934], [-6.647, 17.222, 19.934], [-2.755, 19.468, 19.934], [-8.809, 20.966, 19.934], [-4.917, 23.213, 19.934], [-2.119, 12.346, 19.934], [1.772, 14.593, 19.934], [-4.282, 16.091, 19.934], [-0.39, 18.338, 19.934], [-6.444, 19.835, 19.934], [-10.335, 17.588, 19.934], [-1.458, 12.728, 22.291], [2.434, 14.975, 22.291], [-3.62, 16.473, 22.291], [0.272, 18.72, 22.291], [-5.782, 20.218, 22.291], [-9.674, 17.971, 22.291], [-1.255, 15.342, 22.291], [-5.146, 13.095, 22.291], [-3.417, 19.086, 22.291], [-7.308, 16.84, 22.291], [-5.579, 22.831, 22.291], [-9.47, 20.584, 22.291], [-3.404, 11.604, 23.716], [0.488, 13.851, 23.716], [-5.566, 15.349, 23.716], [-1.674, 17.596, 23.716], [-7.728, 19.094, 23.716], [-3.836, 21.341, 23.716], [-3.2, 14.218, 23.716], [0.691, 16.465, 23.716], [-5.362, 17.963, 23.716], [-1.471, 20.21, 23.716], [-7.525, 21.708, 23.716], [-11.416, 19.461, 23.716]]}, "notes_on_the_results": {"warnings": ["Ga(010) is a costly face of α-Ga (1.32 J/m², against 0.75 for (100) by the same method), so it overstates how strongly gallium can hold."]}, "run_times": ["search of a film's placings with PET-MAD (162 atoms): 158 s on 16 vCPUs (AMD EPYC).", "r²SCAN+rVV10 relaxation of a slab, 5 runs (72 to 162 atoms): 40 to 2,080 s each on 16 vCPUs (AMD EPYC, Intel Xeon)."]}